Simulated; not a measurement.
{"formula": "MgCdZn2Se4", "space_group": "I-42m", "property": "point defect", "of": {"defect": "In on Cd's site"}, "method": {"name": "HSE06 supercell at one k-point, with the atoms held where r²SCAN+rVV10 left them after a search in PBEsol, and corrected for its size", "program": "VASP 6.6.1, with our DFT code for the band gap and the permittivities, and pydefect 0.10.1 for the correction"}, "notes": ["Charges from +1 to −1 were calculated, in a supercell of 48 atoms whose images lie 10.9 Å apart. There, at one mean-value k-point, away from Γ, VASP relaxed twelve defect structures with PBEsol, and then, with r²SCAN+rVV10, the best at each charge that the defect held. A relaxation stops, often at its first step in the second functional, once it is predicted to gain under 4 meV more in the first or 8 meV in the second, and that gain is counted. One that runs out of steps may have up to 50 meV left. The size correction (after Kumagai and Oba) uses a static permittivity of 8.7 to 8.8 by axis.", "Only the nearest neighbours are listed, so longer bonds may be left out.", "The remaining notes are on the crystal's structure and ground state.", "The gap in r²SCAN+rVV10 is typically 20 to 30% too narrow, by our tests."], "caution": "Some of these results are doubtful; see the notes after them.", "values": {"host_band_gap_eV": 2.43, "stable_charges": [1, 0], "further_charges_may_be_stable": true, "transition_levels": [{"charges": "+1/0", "above_valence_band_eV": 2.4, "below_conduction_band_eV": 0.03, "kind": "shallow donor"}]}, "structure": {"cell": {"a": 5.795, "c": 11.774}, "sites": [["Mg", "2a", 0, 0, 0], ["Cd", "2b", 0, 0, 0.5], ["Zn", "4d", 0, 0.5, 0.25], ["Se", "8i", 0.2438, 0.2438, 0.1343]], "relaxed_in": "r²SCAN+rVV10", "starting_structure": "a calculated one from the Alexandria database"}, "ground_state": {"method": "r²SCAN+rVV10", "program": "our DFT code", "energy_above_hull_meV_per_atom": 22, "magnetic_order": "none"}, "notes_on_the_results": {"notes": ["VASP then ran HSE06 on four of the defect's structures and on the perfect cell, with the atoms held. Those are the states that were stable in r²SCAN or might become so, and the hybrid hasn't tested any other charge. The valence-band top is the perfect cell's highest level, moved by r²SCAN's step from its k-point to the true top, and the gap of 2.4 eV is HSE06's by our DFT code.", "As the Fermi level rises through the gap, the defect's charge goes from +1 to 0. (+1/0) is shallow: no deeper state of its electron was found, and a hydrogen-like model with a calculated band mass of 0.16 free-electron masses binds it by roughly 0.028 eV. No negative state was found to be stable in the gap (but no starting structure put a second electron into the first one's distortion).", "Counting from the valence-band top, the study from r²SCAN+rVV10's energies, in the same gap, has (+1/0) at 2.35 eV. That study's energy at a charge of 0 isn't plain r²SCAN's, whose self-interaction tends to spread a carrier. The trapped electron's energy is taken from its orbital, as calculated in the same structure without that carrier. Not all of that study's levels are settled.", "At a charge of +1, it has 4 Se at 2.58 Å, where Cd had 4 Se at 2.63 Å.", "A shallow level's depth isn't the hybrid's own, since the model takes its mass and permittivity from the study in r²SCAN. HSE06 often makes so wide a gap too narrow, by a few tenths of an eV or, in the widest, by over 2 eV, so levels may lie further from one edge or both than is given, and one just inside the true gap may be missed."], "on_the_method": {"known_error": "Twenty donors' levels were 0.13 eV from measured ones on average, but the eight deeper than 0.1 eV were 0.3 off and the worst 1.2."}}, "run_times": {"this_property": ["Our DFT code, r²SCAN single point, 2 runs (8 atoms): 9 s (75 k-points) and 13 s (200 k-points) on 4 vCPUs (AMD EPYC).", "Our DFT code, r²SCAN single point with band energies, 2 runs (8 atoms, 75 k-points): 9 s (bands at 3 k-points) and 21 s (bands at 49 k-points) on 4 vCPUs (AMD EPYC).", "Our DFT code, HSE06 single point with band energies (8 atoms, 75 k-points, bands at 1 k-point): 51 s on 16 vCPUs (AMD EPYC).", "Our DFT code, r²SCAN single point with band energies (8 atoms, 5×5×5 k-mesh, bands at 4 k-points): 11 s on 4 vCPUs (AMD EPYC).", "Our DFT code, r²SCAN DFPT Γ-point phonons, permittivity and Born charges with their ground state (8 atoms, 75 k-points, 6×6×6 k-mesh for the density and further k-points of its own for the field's response): 40 s on 16 vCPUs (AMD EPYC).", "pydefect, finite-size charge corrections, 17 runs: 2 to 4 s each on 4 vCPUs (AMD EPYC), summing to 46 s.", "Its runs, timed or not, include those on the perfect crystal, and the semilocal search for the defect's structures."]}}